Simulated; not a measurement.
{"formula": "ZrNbGa", "space_group": "P4/nmm", "property": "relaxed structure and formation energy", "method": {"name": "r²SCAN", "program": "dft", "known_error": "On alloys and other crystals with few anions or none in our tests, it missed measured formation enthalpies by 0.05 eV per atom and volumes by 1.5% on average. Its competing phases and elements may have used any of our builds. Put on one zero, their energies agreed within 0.13 meV per atom in nine of ten, but about one magnetic run in fifty ended in another state."}, "notes": ["A learned potential took the relaxation's first steps, and DFT finished it. No distortion of lower symmetry was looked for, except any that an order of spins or orbitals brings, so the crystal may be unstable against one.", "The hull is built from a list of measured and predicted phases of these elements, in the same method. Most of those were relaxed by a learned potential and then loosely by DFT, which in a few left the potential's cell as it was.", "In our tests the cohesive energies of 22 transition metals missed by 0.4 eV per atom on average, and a compound carries its elements' errors in proportion.", "The states at the Fermi level are averaged over about 0.1 eV.", "The formation energy is relative to ω-Zr (lower in r²SCAN than its usual form), bcc Nb and α-Ga."], "caution": "Some of these results are doubtful; see the notes after them.", "structure": {"origin_choice": 2, "cell": {"a": 3.863, "c": 7.613}, "sites": [["Zr", "2c", 0.25, 0.25, 0.3576], ["Nb", "2a", 0.75, 0.25, 0], ["Ga", "2c", 0.25, 0.25, 0.7329]], "relaxed_in": "r²SCAN", "before_relaxation": {"source": "a calculated one from the Open Quantum Materials Database", "space_group": "P4/nmm", "origin_choice": 2, "cell": {"a": 3.879, "c": 7.622}, "sites": [["Zr", "2c", 0.25, 0.25, 0.3576], ["Nb", "2a", 0.75, 0.25, 0], ["Ga", "2c", 0.25, 0.25, 0.7319]]}}, "values": {"formation_energy_eV_per_atom": -0.503, "energy_above_hull_meV_per_atom": 9, "cohesive_energy_eV_per_atom": 5.49, "band_gap_eV": 0.0, "states_at_fermi_level_per_eV_per_atom": 0.81, "unenhanced_sommerfeld_coefficient_mJ_per_K2_per_mol_of_atoms": 1.9, "density_g_per_cm3": 7.42, "volume_Å3_per_atom": 18.93, "magnetic_order": "none", "dimensions_of_bonding": 3, "is_polar": false, "nearest_neighbours_Å": {"Nb–Nb": 2.73, "Nb–Ga": 2.8, "Zr–Ga": 2.82}, "neighbours": {"Zr": "5 Ga (4 at 2.82 and 1 at 2.86 Å), 4 Nb at 3.34 Å and 4 Zr at 3.49 Å", "Nb": "4 Nb at 2.73 Å, 4 Ga at 2.80 Å and 4 Zr at 3.34 Å [distorted cuboctahedron]", "Ga": "4 Nb at 2.80 Å and 5 Zr (4 at 2.82 and 1 at 2.86 Å)"}, "shortest_distances_of_other_pairs_Å": {"Ga–Ga": 3.86}, "lowest_mixture_of_other_formulas": [{"formula": "Zr3Nb2Ga3", "space_group": "P6_3/mcm", "share_of_atoms": 0.889, "formation_energy_eV_per_atom": -0.574, "structure_is_by_analogy": true}, {"formula": "Nb", "share_of_atoms": 0.111}], "energy_above_that_mixture_meV_per_atom": 7}, "notes_on_the_results": {"notes": ["In a separate calculation of its elastic constants at 0 K, a strain lowered the structure's energy, so it came out mechanically unstable. These values are for it undistorted.", "The crystal lies 9 meV per atom above another structure of this formula, one from Alexandria in space group I4/mmm. That structure has a formation energy of −0.512 eV per atom and 18.9 Å³ per atom, and is listed with 6 atoms in its primitive cell. On its own mesh of k-points, that structure's gap is zero in r²SCAN.", "No lower state came from starting with parallel or opposed spins."]}, "run_times": {"relaxation_and_ground_state": ["The learned potential PET-MAD, first guess at the structure, which DFT may not use (6 atoms): 17 s on 4 vCPUs (Intel Xeon).", "r²SCAN single point, 17 runs: from 8 s (6 atoms, 294 k-points, light settings) to 37 s (12 atoms, 196 k-points, spin-polarised, light settings) on 4 vCPUs (Intel Xeon), summing to 5.5 min.", "r²SCAN single point, 2 runs (12 atoms, spin-polarised, light settings): 13 s (150 k-points) and 17 s (192 k-points) on 16 vCPUs (Intel Xeon).", "r²SCAN relaxation (6 atoms, 384 k-points, 5 steps): 18 s on 4 vCPUs (Intel Xeon).", "r²SCAN relaxation (6 atoms, 810 k-points, 4 steps): 5 s on 16 vCPUs (AMD EPYC).", "r²SCAN single point with band energies (6 atoms, 384 k-points, bands at 175 k-points): 16 s on 4 vCPUs (Intel Xeon).", "Together these used 35 vCPU-minutes."]}}